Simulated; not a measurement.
{"formula": "MgZnRhO4", "space_group": "Imma", "property": "electronic permittivity and Born charges", "method": {"name": "HSE06 perturbation theory, with the ions held, on the structure from r²SCAN, in its magnetic order", "program": "dft", "known_error": "In our tests of HSE06 on 15 magnetic insulators, beside four in which it gave no value or didn't finish, the electronic permittivity was typically 6% from the measured one, and no crystal's mean error was much over 10%, except in two compounds of Eu, whose values were 20 and 51% too high, but no tested crystal had a moment on a 4d or 5d metal."}, "notes": ["HSE06, or a U, can also open a gap in a crystal that is really a metal, and an insulator's response then doesn't apply to it.", "The indices and the reflectance, at normal incidence, hold well below the gap and above the vibrations, and the polarisability is by Clausius and Mossotti's relation. A single permittivity is a mean over directions, and the single index and the reflectance follow from the mean electronic permittivity. The principal indices are listed lowest first, and the birefringence is their spread.", "Tensors have x along a and y in the plane of a and b, and a Born tensor is that of the atom at its site's listed position, with a row for each direction of the field. An element's sites are numbered in the structure's order.", "The structure's stability wasn't tested in HSE06.", "The remaining notes are on the crystal's structure and ground state.", "Without a U, r²SCAN can turn an insulating oxide or halide with moments into a metal.", "r²SCAN can give a metal moments that are too large, or that the real one lacks, and can choose the wrong order."], "caution": "Some of these results are doubtful; see the notes after them.", "values": {"electronic_permittivity": 5.22, "refractive_index": 2.28, "principal_refractive_indices": [2.065, 2.349, 2.424], "birefringence": 0.359, "reflectance_below_the_gap": 0.153, "electronic_polarisability_Å3_per_formula_unit": 10.5, "electronic_permittivity_tensor": [[4.26, 0, 0], [0, 5.52, 0], [0, 0, 5.88]], "born_charges_e": [{"site": "Mg", "mean": 1.97, "tensor": [[2.0, 0, 0.75], [0, 1.97, 0], [1.56, 0, 1.93]]}, {"site": "Zn", "mean": 2.43, "tensor": [[2.76, 0, 0], [0, 1.82, 0], [0, 0, 2.72]]}, {"site": "Rh", "mean": 3.8, "tensor": [[2.29, 0, 0], [0, 4.78, 0], [0, 0.03, 4.34]]}, {"site": "O1", "mean": -2.01, "tensor": [[-1.4, 0, 0], [0, -1.5, 0.19], [0, -0.1, -3.14]]}, {"site": "O2", "mean": -2.09, "tensor": [[-2.13, 0, 0.17], [0, -2.78, 0], [0.28, 0, -1.36]]}]}, "structure": {"cell": {"a": 5.886, "b": 6.082, "c": 8.403}, "sites": [["Mg", "4c", 0.25, 0.25, 0.25], ["Zn", "4e", 0, 0.25, 0.6413], ["Rh", "4a", 0, 0, 0], ["O", "8h", 0, 0.0172, 0.2339], ["O", "8i", 0.2278, 0.25, 0.0025]], "relaxed_in": "r²SCAN", "starting_structure": "a calculated one from the Alexandria database"}, "ground_state": {"method": "r²SCAN", "program": "dft", "energy_above_hull_meV_per_atom": 15, "magnetic_order": "antiferromagnetic", "kind_of_order_is_decided_in_this_method": false}, "notes_on_the_results": {"notes": ["The crystal has no gap in r²SCAN, and a separate run found one of 1.57 eV in HSE06.", "Where the gap without exact exchange is narrow or closed, as it is here, HSE06's electronic permittivity can be far off.", "The remaining notes are on the crystal's structure and ground state.", "The magnetic order is undecided, since the lowest states are too close to rank with confidence.", "The ground state leaves out spin–orbit coupling, which is strong on Rh, and can change or remove the moments, and with them the order and any gap."]}, "run_times": {"this_property": ["HSE06 single point (14 atoms, 4×4×4 k-mesh, spin-polarised): 57 s on 16 vCPUs (Intel Xeon).", "HSE06 DFPT permittivity and Born charges with their ground state (14 atoms, 4×4×4 k-mesh, further k-points of its own for the field's response, spin-polarised): 6.0 min on 32 vCPUs (Intel Xeon).", "Together these used 3.5 vCPU-hours."]}}